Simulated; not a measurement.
{"material": "amorphous Ta₅₅Hf₂₇Zr₁₀Nb₈ oxide", "nominal_atomic_percent": {"Hf": 8.14, "Nb": 2.41, "O": 69.83, "Ta": 16.59, "Zr": 3.02}, "how_its_cells_were_made": "The learned potential PET-MAD-S 1.6 cooled 6 melts of about 98 atoms (starting temperature 4000 to 4500 K) at 89 to 99 K/ps, with its pressure corrected to DFT's, to 45% of their starting temperature, and then to 300 K in a few ps. VASP, in r²SCAN+rVV10 without spin, then relaxed each glass's atoms and volume at 0 K. Springs kept the hot anions from pairing. So fast a quench leaves more disorder than a real glass has, and the composition may really crystallise or unmix.", "cell": "Number 1 of 6. One cell's values scatter about the glass's.", "atoms_in_the_cell": {"Hf": 8, "Nb": 2, "O": 67, "Ta": 16, "Zr": 3}, "structure": {"method": "A learned potential's quench, last relaxed in r²SCAN+rVV10 by our DFT code.", "cubic_cell_side_angstrom": 11.005, "positions_angstrom": {"Hf": [[5.61, 2.35, 9.33], [3.11, 6.22, 1.47], [3.03, 1.63, 3.65], [0.29, 7.59, 5.14], [10.73, 7.68, 1.79], [9.81, 2.21, 1.92], [5.29, 1.33, 6.04], [5.71, 6.08, 9.84]], "Nb": [[0.04, 4.86, 0.12], [2.24, 2.02, 10.96]], "O": [[10.86, 5.62, 9.47], [6.92, 6.42, 7.77], [0.11, 1.57, 0.4], [1.85, 2.2, 8.9], [7.41, 7.46, 10.22], [7.93, 3.97, 6.33], [9.5, 7.0, 5.63], [10.76, 9.05, 3.76], [6.43, 9.37, 1.23], [3.39, 9.74, 7.86], [4.04, 5.94, 10.8], [6.43, 9.09, 6.87], [9.93, 0.13, 2.06], [7.22, 1.57, 10.19], [6.11, 5.23, 5.11], [6.26, 4.25, 9.17], [3.87, 6.71, 5.49], [5.35, 8.01, 8.99], [7.99, 3.0, 2.1], [10.15, 0.65, 8.97], [9.96, 4.24, 4.81], [9.52, 3.69, 0.25], [0.02, 3.73, 2.4], [1.13, 6.44, 0.83], [2.42, 4.13, 7.13], [9.17, 7.35, 8.27], [10.04, 7.93, 10.68], [4.6, 10.37, 5.48], [9.02, 10.42, 10.78], [8.11, 1.53, 7.52], [7.86, 5.64, 3.08], [7.98, 9.82, 3.85], [6.91, 0.39, 5.38], [1.93, 0.17, 10.58], [1.26, 0.17, 7.03], [5.31, 2.88, 7.32], [4.83, 6.13, 2.61], [8.8, 8.29, 1.91], [9.92, 10.96, 5.79], [5.4, 0.54, 8.3], [6.92, 9.86, 9.5], [2.06, 0.08, 4.41], [4.1, 0.08, 2.54], [2.36, 4.98, 2.91], [3.26, 8.19, 1.76], [9.56, 1.64, 3.97], [1.31, 5.82, 5.55], [2.49, 2.06, 1.8], [1.62, 3.88, 10.99], [3.25, 1.35, 6.42], [2.06, 8.6, 5.56], [1.69, 6.92, 8.19], [0.18, 6.5, 3.4], [9.69, 5.92, 1.2], [5.2, 8.74, 3.6], [6.67, 5.29, 0.48], [0.34, 9.5, 9.29], [4.75, 2.2, 4.39], [0.66, 9.39, 1.17], [4.08, 2.27, 10.51], [8.71, 9.8, 7.9], [10.88, 2.52, 6.85], [4.29, 9.98, 10.82], [4.4, 5.68, 7.92], [6.93, 7.6, 4.89], [1.7, 2.96, 4.68], [11.0, 8.56, 7.09]], "Ta": [[2.71, 10.25, 6.01], [0.12, 10.66, 10.97], [2.75, 5.98, 7.0], [8.21, 0.45, 9.03], [5.27, 6.74, 4.27], [4.56, 9.54, 1.75], [9.65, 10.59, 3.86], [0.88, 4.54, 3.95], [8.02, 8.87, 0.36], [10.85, 7.54, 8.98], [4.81, 9.83, 9.05], [7.42, 8.21, 8.26], [6.42, 9.55, 5.0], [8.12, 4.77, 1.45], [1.75, 2.35, 7.12], [10.61, 10.36, 7.52]], "Zr": [[6.12, 4.69, 7.08], [9.22, 2.42, 5.87], [8.38, 5.58, 4.99]]}}, "density": {"method": "The volume that VASP's r²SCAN+rVV10 gave after the learned potential's quench.", "known_error": "It was 4% from the measured density (root mean square) in 45 oxide glasses and dense films.", "g_per_cm3": 7.29}, "thermal_conductivity": {"method": "Calculated by the harmonic theory of Allen and Feldman, in r²SCAN+rVV10 without spin, by our plane-wave PAW DFT code. That relaxed the cell's atoms again at its volume, to 0.003 eV/Å, and found its force constants by perturbation theory, at 500 eV and Γ. They were interpolated to 4×4×4 wavevectors, with the long-ranged forces of the Born charges. A mode's diffusivity sums its couplings to the others by the heat flux, and we gave that sum's delta function a Gaussian's standard deviation of 1.1 meV, which is four spacings of the lower half of the modes. The modes have Bose–Einstein statistics, and the structure is frozen at every temperature. Anharmonicity, the long free paths of sound waves, any electrons' heat and a film's interfaces are left out.", "known_error": "It usually reads low, and it failed its check on films. For about 55 bulk oxide glasses at room temperature, it gave a median 0.8 of the measured value, and 0.65 to 1.1 for eight in ten. About a quarter of those were measured as diffusivities, which we multiplied by our own heat capacities. For 19 oxide and nitride films the median was 0.8 too, but that range was 0.5 to 1.6, and it predicted the changes between one laboratory's films no better than assuming none. In–Zn and In–Ga–Zn oxides read 0.45 to 0.75, and no oxide of Hf or Zr could be checked. Other temperatures are nearly unchecked, and the cold values can be much lower still, as Si₃N₄'s was at 100 K.", "at_300_k_w_per_m_k": 0.697, "along_x_y_and_z_at_300_k_w_per_m_k": [0.674, 0.685, 0.733], "by_temperature_w_per_m_k": {"100 K": 0.359, "150 K": 0.484, "200 K": 0.576, "250 K": 0.645, "300 K": 0.697, "400 K": 0.767, "500 K": 0.808, "600 K": 0.834}}, "dielectric_response": {"method": "Perturbation theory in r²SCAN+rVV10 by our DFT code, on a shifted 2×2×2 mesh, with the ions' part from the harmonic modes at Γ. One soft mode can dominate that part in a cell.", "known_error": "These weren't themselves checked against measurements. In 356 oxide cells both constants were a median 2% above those of a method in VASP, whose static constant erred by about 25% against measured oxides. That one was 1.6 to 1.8 times too high for five of nine films with much La or Zr, and only 0.4 to 0.6 of the four highest measured constants, those of Nb₂O₅, SrTa₂O₆, LaLuO₃ and a bismuth borate.", "electronic_dielectric_constant": 4.21, "static_dielectric_constant": 17.8, "mean_born_charges_e": {"Hf": 5.22, "Nb": 6.34, "O": -2.46, "Ta": 5.87, "Zr": 5.4}}, "run_times": ["r²SCAN+rVV10 relaxation, perturbation theory with a field and Allen–Feldman sums in our DFT code (96 atoms): 545 s on 16 vCPUs (AMD EPYC)."]}